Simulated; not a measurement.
{"formula": "Rh4Pt4Sn", "space_group": "I4/mmm", "property": "Bader charges", "method": {"name": "r²SCAN, with Bader's analysis of the density", "program": "our DFT code", "known_error": "In our tests on over 100 crystals, our DFT code's and VASP's mean charges of an element differed by 0.01 e in the median, and by about 0.3 e at most, in perchlorates, where our DFT code's match a calculation with all the electrons."}, "notes": ["A Bader charge is not an oxidation state: in a salt it's usually smaller, and in an alloy it also counts how the atoms share the space.", "Our own script averages the atoms' charges, and gives any maximum of the density on a bond between two like atoms of a non-metal or metalloid to those atoms.", "Electrons between the atoms, as in an electride, count as an atom's unless the density has a maximum there.", "The values leave out spin–orbit coupling."], "values": {"mean_charges_e": {"Rh": 0.01, "Pt": -0.29, "Sn": 1.14}, "mean_basin_volumes_Å3": {"Rh": 14.2, "Pt": 16.3, "Sn": 13.0}}, "structure": {"cell": {"a": 8.331, "c": 3.888}, "sites": [["Rh", "8h", 0.3342, 0.3342, 0], ["Pt", "8i", 0.3308, 0, 0], ["Sn", "2a", 0, 0, 0]], "relaxed_in": "r²SCAN", "starting_structure": "a calculated one from the Alexandria database"}, "ground_state": {"method": "r²SCAN", "program": "our DFT code", "energy_above_hull_meV_per_atom": 38, "magnetic_order": "none"}, "run_times": {"this_property": ["Our DFT code, r²SCAN single point with Bader charges (9 atoms, 648 k-points): 22 s on 4 vCPUs (AMD EPYC)."]}}